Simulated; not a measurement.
{"material": "amorphous Sb₂₂Ge₁₂S₅₃Se₁₃", "family": "selector and phase-change alloys", "design": {"base": "S", "second": "Ge", "second_percent": 12, "third": "Se", "third_percent": 13, "fourth": "Sb", "fourth_percent": 22}, "nominal_atomic_percent": {"Ge": 12.0, "S": 53.0, "Sb": 22.0, "Se": 13.0}, "method": "One cell of this glass, which learned potentials quenched from the melt and DFT then relaxed. One cell's values scatter about the glass's. The melts were cooled under a load, which was chosen to bring six trial glasses near their measured densities. So fast a quench leaves more disorder than a real glass has, and the composition may really crystallise or unmix. VASP then calculated the cells in r²SCAN+rVV10 at one k-point, without spin. A learned potential proposes how the ions follow a strain or a field, and directions in which it slides are pinned. That can leave one cell's modulus a fifth too high. The moduli are Voigt's averages, an upper bound. Neighbours are counted within 0.4 Å of the sum of their covalent radii but not across four-membered rings, and their means are over the atoms. The mean bond length averages each kind of bond's median. The formation energy is from the elements' crystals and molecules, with no correction. The electrons' responses are plain r²SCAN's. The spectrum is of independent electrons on a finer mesh, with the empty bands raised by HSE06's shift. Tauc's line is fitted where α is 100,000 to 400,000 per cm. The index is at 1550 nm, from that spectrum alone. The index leaves out the defects' absorption, below the Tauc gap or under 0.25 eV in r²SCAN. A nearly gapless cell's index can be a fifth from the others'.", "check_against_measurements": {"summary": "Against measurements on chalcogenide films and glasses, this method's mean error, and its root-mean-square error in a change, were: density 3% low and 4% (32 cases, and 1 with no value); Young's modulus 14% low and 20% (32 cases); index 7% high and 11% (18 cases); dielectric constant κ 4% high and 24% (8 cases, and 2 with no value); Tauc gap 22% low and 29% (27 cases). Over amorphous materials of all sorts, they were 1% high and 2% for 50 bond lengths, and 1% high and 13% for 53 coordination numbers. Between like materials the Tauc gap did no better than predicting no change. There were too few cases to judge dielectric constant κ. No formation energy or thermal conductivity was compared.", "properties": {"density": {"bar": "met", "least_change_taken_as_resolved": "10%"}, "Young's modulus": {"bar": "missed, with an error in a change of 20%, against a bar of 13% and 44% for predicting no change", "least_change_taken_as_resolved": "22%"}, "refractive index": {"bar": "missed, with an error in a change of 11%, against a bar of 3.5% and 22% for predicting no change", "least_change_taken_as_resolved": "13%"}, "mean bond length": {"bar": "missed, with an error in a change of 2.7% among films, against a bar of 2% and 22% for predicting no change", "least_change_taken_as_resolved": "4%"}, "mean coordination number": {"bar": "missed, with an error in a change of 13% (15% among films), against a bar of 10% and 69% for predicting no change", "least_change_taken_as_resolved": "17%"}}, "failed": {"Tauc gap, between like materials": "an error in a change of 29%, against a bar of 9% and 24% for predicting no change"}}, "atoms_in_the_cell": {"Ge": 12, "S": 53, "Sb": 22, "Se": 13}, "density_g_per_cm3": 3.683, "youngs_modulus_gpa": 18.331, "mean_coordination": 2.54, "mean_bond_length_angstrom": 2.396, "formation_energy_ev_per_atom": -0.203, "static_dielectric_constant": 14.628, "refractive_index": 2.511, "tauc_gap_ev": 2.056, "bulk_modulus_gpa": 13.451, "shear_modulus_gpa": 7.2, "electronic_dielectric_constant": 6.359, "hse06_gap_between_levels_at_gamma_ev": 1.608, "failures": [], "structure_from_the_learned_potential": {"cubic_cell_side_angstrom": 13.943, "positions_angstrom": {"Ge": [[3.165, 0.534, 3.583], [12.347, 4.465, 3.61], [7.059, 11.099, 8.704], [10.119, 1.688, 13.216], [12.634, 10.512, 3.707], [10.142, 12.283, 13.287], [12.934, 3.889, 0.125], [2.75, 8.334, 7.307], [0.638, 0.879, 6.208], [4.4, 6.686, 3.057], [8.182, 12.839, 6.742], [7.357, 7.479, 1.491]], "S": [[2.325, 6.186, 7.083], [6.908, 9.297, 2.68], [6.608, 3.308, 7.093], [2.798, 5.204, 3.39], [0.284, 10.601, 11.267], [11.233, 10.715, 12.18], [4.023, 2.728, 12.793], [3.0, 9.339, 5.35], [6.719, 1.849, 10.479], [12.439, 12.741, 4.081], [7.626, 7.809, 13.214], [9.211, 6.814, 2.453], [3.225, 1.783, 1.756], [4.838, 11.645, 3.318], [13.178, 5.454, 10.67], [10.666, 9.938, 2.849], [9.851, 2.574, 8.58], [8.443, 0.891, 5.859], [2.02, 2.154, 7.436], [1.626, 13.913, 12.438], [9.451, 13.931, 11.964], [1.87, 12.88, 0.249], [1.092, 4.493, 13.63], [3.411, 8.401, 2.014], [10.355, 3.746, 4.263], [7.802, 9.037, 8.222], [11.123, 10.094, 8.769], [3.788, 11.762, 10.097], [1.132, 1.272, 4.107], [7.42, 5.524, 10.076], [9.198, 3.445, 12.155], [10.353, 7.491, 11.085], [8.634, 12.713, 8.924], [5.877, 5.814, 1.616], [11.215, 5.25, 13.822], [6.037, 12.129, 6.982], [11.829, 6.782, 7.74], [9.396, 11.345, 5.651], [12.679, 9.858, 5.882], [13.112, 2.974, 2.128], [8.462, 11.561, 0.566], [1.423, 1.613, 9.333], [4.746, 8.636, 8.194], [4.546, 5.985, 12.448], [0.879, 12.735, 6.907], [4.094, 3.996, 9.522], [2.877, 12.258, 3.405], [0.408, 9.804, 2.642], [9.407, 1.443, 1.353], [2.434, 10.91, 13.879], [0.019, 7.784, 13.813], [11.667, 12.884, 0.834], [1.223, 9.407, 8.501]], "Sb": [[1.271, 6.532, 4.848], [5.436, 9.207, 5.83], [11.287, 7.445, 0.975], [9.93, 12.288, 2.498], [12.262, 2.206, 8.925], [9.076, 3.844, 2.145], [3.927, 0.442, 11.503], [13.933, 10.286, 13.912], [10.16, 8.621, 6.955], [12.544, 7.753, 9.878], [1.038, 6.322, 12.037], [5.409, 1.634, 0.637], [0.758, 13.078, 9.412], [2.386, 9.663, 10.655], [5.798, 3.996, 11.339], [11.795, 12.165, 6.419], [6.182, 5.567, 7.859], [5.019, 10.133, 1.332], [9.817, 5.043, 9.064], [5.178, 1.98, 8.552], [7.001, 0.755, 3.841], [9.544, 9.743, 10.658]], "Se": [[12.418, 2.031, 12.666], [13.753, 4.467, 5.496], [12.213, 13.664, 9.821], [7.523, 4.081, 13.4], [12.55, 6.783, 3.121], [5.62, 7.85, 12.225], [4.793, 0.981, 5.214], [5.803, 11.132, 10.758], [8.681, 5.926, 6.876], [5.804, 6.742, 4.995], [6.925, 3.298, 3.525], [5.316, 13.281, 13.351], [12.313, 1.515, 6.372]]}}, "structure_relaxed_by_dft": {"cubic_cell_side_angstrom": 14.145, "positions_angstrom": {"Ge": [[3.264, 0.483, 3.676], [12.588, 4.634, 3.634], [7.136, 11.264, 8.957], [10.296, 1.813, 13.453], [12.736, 10.739, 3.756], [10.478, 12.526, 13.322], [13.185, 3.979, 0.123], [2.883, 8.465, 7.345], [0.592, 0.819, 6.326], [4.546, 6.815, 3.097], [8.181, 12.965, 6.897], [7.501, 7.589, 1.408]], "S": [[2.368, 6.328, 7.084], [7.089, 9.454, 2.566], [6.714, 3.325, 7.254], [2.955, 5.297, 3.416], [0.452, 10.125, 11.556], [11.748, 11.423, 11.882], [4.076, 2.611, 13.016], [3.121, 9.541, 5.418], [6.839, 1.862, 10.662], [12.372, 12.961, 4.079], [7.656, 7.823, 13.312], [9.372, 6.963, 2.397], [3.232, 1.696, 1.811], [4.988, 11.773, 3.405], [13.323, 5.759, 10.88], [10.821, 9.996, 2.891], [10.106, 3.023, 8.397], [8.478, 0.834, 6.061], [2.004, 1.933, 7.689], [1.669, 13.907, 12.682], [9.485, 0.102, 12.298], [1.936, 12.978, 0.332], [1.117, 4.475, 13.561], [3.517, 8.534, 2.103], [10.583, 3.888, 4.243], [7.942, 9.193, 8.535], [11.275, 10.37, 8.752], [3.878, 11.787, 10.392], [1.198, 1.146, 4.23], [7.274, 5.577, 10.238], [9.324, 3.556, 12.392], [10.705, 7.953, 11.332], [8.714, 12.893, 9.078], [6.029, 5.917, 1.677], [11.438, 5.321, 14.101], [6.046, 12.261, 7.244], [11.688, 6.884, 7.865], [9.338, 11.469, 5.713], [12.708, 10.114, 5.936], [13.562, 3.234, 2.178], [8.898, 11.313, 0.16], [1.386, 1.375, 9.575], [4.903, 8.739, 8.23], [4.595, 5.871, 12.762], [0.608, 12.867, 7.103], [4.095, 3.801, 9.728], [3.033, 12.401, 3.502], [0.384, 10.079, 2.773], [9.779, 1.554, 1.449], [2.411, 10.989, 0.055], [0.221, 7.709, 0.198], [11.815, 13.028, 0.877], [1.398, 9.506, 8.635]], "Sb": [[1.379, 6.644, 4.804], [5.559, 9.388, 5.869], [11.486, 7.553, 1.045], [9.942, 12.224, 2.281], [12.472, 2.532, 8.738], [9.238, 3.914, 2.151], [3.967, 0.33, 11.758], [0.028, 10.192, 0.062], [10.075, 8.9, 7.073], [12.75, 7.973, 9.886], [1.03, 6.544, 12.278], [5.431, 1.574, 0.698], [0.246, 13.247, 9.537], [2.638, 9.549, 10.753], [5.835, 3.977, 11.513], [11.722, 12.376, 6.41], [6.102, 5.565, 8.015], [5.098, 10.282, 1.365], [9.88, 5.388, 9.164], [5.348, 1.914, 8.704], [7.145, 0.784, 3.95], [9.894, 10.185, 10.804]], "Se": [[12.584, 2.137, 12.863], [14.047, 4.603, 5.502], [12.044, 0.154, 9.75], [7.566, 4.091, 13.568], [12.663, 6.981, 3.286], [5.574, 7.79, 12.485], [4.905, 1.028, 5.268], [5.904, 11.19, 11.022], [8.553, 6.146, 7.047], [5.921, 6.93, 5.03], [7.146, 3.321, 3.631], [5.393, 13.42, 13.622], [12.523, 1.624, 6.261]]}}, "run_times": ["melt and quench on a learned NEP in LAMMPS, and an anneal on PET-MAD-S 1.6, 6 runs (100 atoms): 1,151 to 1,199 s each on 4 vCPUs (AMD EPYC).", "r²SCAN+rVV10 relaxation in VASP, 6 runs (100 atoms): 498 to 2,830 s each on 16 vCPUs (AMD EPYC).", "r²SCAN response to a field in VASP, 4 runs (100 atoms): 1,514 to 2,933 s each on 16 vCPUs (AMD EPYC).", "r²SCAN+rVV10 force constants in VASP, 4 runs (100 atoms): 380 to 635 s each on 16 vCPUs (AMD EPYC, Intel Xeon).", "r²SCAN+rVV10 elastic constants in VASP, 5 runs (100 atoms): 832 to 1,408 s each on 16 vCPUs (AMD EPYC, Intel Xeon).", "HSE06 levels in VASP, 4 runs (100 atoms): 148 to 256 s each on 16 vCPUs (AMD EPYC, Intel Xeon).", "r²SCAN optical spectrum in VASP, 4 runs (100 atoms): 360 to 624 s each on 16 vCPUs (AMD EPYC, Intel Xeon).", "r²SCAN+rVV10 elastic constants in VASP, with no result: 1,074 s on 16 vCPUs (AMD EPYC)."]}